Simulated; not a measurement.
{"what": "the O 1s, Hf 4f and Ti 2p XPS lines at a defect", "defect": "interstitial O", "place": "1.7 Å from the electrode's outer plane at interface 1", "stack": "amorphous HfO₂ between TiN(001) electrodes", "series": ["XPS lines: Interstitial O, in a stack of amorphous HfO₂ between TiN(001) electrodes, by its depth", "XPS lines: Interstitial O at the interface, for amorphous HfO₂ between electrodes, by the electrode", "XPS lines: Interstitials at interface 1, in a stack of amorphous HfO₂ between TiN(001) electrodes, by the element"], "model": "The clean cell has 289 atoms and an area of 116 Å², with sides of 10.8 and 10.8 Å. It repeats the electrode and the oxide with no vacuum, so it's a shorted capacitor with two interfaces, whose outer planes of metal are 18.8 Å apart. The electrode is 5 atomic planes of rock-salt TiN(001). It has r²SCAN's lattice. The oxide has its exact formula, with no further oxygen for the electrode. So thin a glass lies partly in layers along the electrodes. The learned potential PET-MAD melted the oxide and cooled it over 19 ps to its bulk's density, with springs that kept the electrode whole and the layers from mixing. r²SCAN took the lowest of 3 such stacks, tried 14 local disturbances on it (none of the last round lowered it by over 0.06 eV), and relaxed its atoms and period. It is one model, and a real interface has many structures. A barrier comes from a straight line through the oxide's inner potentials, extended towards the metal, though in a glass they can bend. ", "method": "XPS binding energies by ΔSCF in VASP 6.6.1, with plane waves to 420 eV and PAW potentials, in the meta-GGA r²SCAN, the meta-GGA LAK and the GGA PBEsol, each self-consistent. A binding energy is the total energy with one core electron taken from one atom, less the ground state's, with the atoms held. The valence electrons relax about the hole. The hole is spherical and has no spin, and the other core electrons are frozen, so there are no multiplets, spin–orbit splittings, satellites or widths. The structures were relaxed beforehand in our DFT code's r²SCAN. The runs have the one k-point (¼, ¼, 0), 0.2 eV of Gaussian smearing and no spin. The electron goes to the Fermi level, so the cell stays neutral. The hole's periodic images are removed by this study's own model of a Gaussian charge between grounded plates, with the oxide's calculated optical permittivity. The metal's electrons screen the hole, partly on its own atom, whose gain is counted in the bands within about 1 eV of the Fermi level. Holes are made only in the metal and within about 5.5 Å of it, since in so small a cell a further one and its images can pull the oxide's conduction band down to the Fermi level. The defect has the lowest form that a search found near its site, from starts that were built by rule or proposed by learned potentials. It's named as it was built, and its bonds show what it became. Only a few of the added and near atoms have a hole. Most near ones were picked for a bond to an added atom or for the largest change of their potential in our DFT code, so they aren't typical. The Fermi level sets its charge. Its own images are removed by that model too, with the static permittivity and a charge that is fitted to the far atoms' levels. The PAW files are Hf_sv_GW, N, O and Ti_sv. Where mixing didn't settle, a run went on by direct minimisation, and any error from FEXCP is that first try's.", "known_errors": "Against measurements, this study's HSE06 values (r²SCAN's at metals) were off on average by 0.32 eV (28.4%) in 55 shifts of atoms at interfaces or defects (with the right sign in 50 of the 51 of 0.3 eV or more), 0.33 eV (12.1%) in 16 shifts between layers (with the right sign in 16 of the 16 of 0.3 eV or more) and 0.42 eV (42% of a typical shift of 1 eV) in 38 lines counted from another element's or from a metal's Fermi level. Our marks are 25% with nine right signs in ten for each of the first two groups, and 0.5 eV for the third. By those, the first misses. Without GeO₂'s values, whose miss led us to change Ge's PAW file, the first group was 0.29 eV (26.6%) off, and the first misses. 49 more measured values have no calculated one. A measured peak's assignment to a bonding is itself often inferred, and some were measured on another shell, as Ga's and Ge's 3d. Of the shifts in the first two groups, O's 12 were 0.50 eV (32.1%) off. As a test of the frozen core, HSE06's shifts between gas molecules were set against all-electron ΔSCF in PySCF: O 1s was, on average over 15 shifts, 0.02 eV (1%) off; Hf 4f was, on average over 3 shifts, 0.29 eV (21%) too large; Ti 2p was, in one shift, 0.29 eV (7%) too large. The oxide's binding energies include this model's interface dipole, and are probably too high: against 18 measurements, such stacks' barriers for electrons in our DFT code's HSE06 were 0.8 eV off on average (25%) with oxidised interfaces and 1.3 eV (42%) with stoichiometric ones, mostly too low. In r²SCAN, in two stacks on Ru, a 4 × 4 mesh of k-points lowered the metal's line by 0.12 to 0.13 eV, which can be most of a metal atom's shift, and six of the oxide's by up to 0.06 eV (6% of a shift of 1 eV). In four stacks, twice the area moved eight of the oxide's lines by −0.07 to +0.12 eV. It raised most those whose hole draws part of an electron into the oxide, as happens where the barrier is low. ", "notes": ["With the defect, O144 lies 1.8 Å from its own site in the clean stack; the added O290 has taken the site of O144; 16 bonds beyond the defect's own atoms have formed or broken, so the changes include a rearrangement of the stack.", "No value is given where the hole and its periodic images pull an empty level of the oxide down to the Fermi level, and so draw electrons from the metal, which sudden photoemission need not do. That is so in r²SCAN, LAK and PBEsol for Hf245 in the clean stack, Hf204 in the clean stack and Hf162 in the clean stack.", "A hole within 3.5 Å of the metal can take much of an electron from it. Its value is then that of this well-screened state, which lies up to about 1 eV under the poorly screened one, may hold only part of the line's intensity, and doesn't count in a mean line. That is so in r²SCAN, LAK and PBEsol for Hf266 in the clean stack, and in r²SCAN and LAK for Hf266 with the defect."], "conventions": "A shift is positive where the binding energy is higher, and counts from a layer's mean line in the clean stack: O 1s and Hf 4f from that of the amorphous HfO₂ and Ti 2p from that of the electrode. A mean line is that of the layer's regular inner atoms, with their mean initial state and the mean screening of up to three of them. In the oxide they are those 3 to 5.5 Å from the metal, which screens them more than it would a thick film, and so unevenly that this zero is uncertain by a few tenths of an eV. A shift's initial-state part is that of the core's Kohn–Sham level in the ground state, and its final-state part is the rest, which comes from how the hole is screened. Each binding energy is calculated as a difference from the same line in a gas, and put on an absolute scale by the measured O 1s at 539.9 eV in H₂O (as given in Huang, J. Chem. Theory Comput., 20, 7990, 2024) and Ti 2p₃/₂ at 465.4 eV in TiCl₄ (as given in Kahk, Faraday Discuss., 236, 364, 2022). A shift uses no measured value. Bader charges are our DFT code's, in r²SCAN, without the hole. Atoms keep their numbers in the clean stack. A depth counts from the plane that divides two layers, which an interface's own atoms can lie on either side of. Added atoms follow the last. A change is an atom's binding energy with the defect, less its own in the clean stack. Places in Å count from the defect's centre, with z across the layers.", "mean_lines_of_the_clean_stack": [{"line": "Ti 2p", "layer": "electrode", "inner_atoms": 13, "of_which_a_hole_counts_in_the_mean": 1, "shift_eV": "the zero", "Ti 2p₃/₂ binding energy from the Fermi level, eV": {"r²SCAN": 455.18, "LAK": 455.05, "PBEsol": 455.61}, "standard_deviation_of_their_initial_state_shifts_in_PBEsol_eV": 0.03}, {"line": "Hf 4f", "layer": "amorphous HfO₂", "inner_atoms": 13, "of_which_a_hole_counts_in_the_mean": 0, "shift_eV": "the zero", "standard_deviation_of_their_initial_state_shifts_in_PBEsol_eV": 0.35}, {"line": "O 1s", "layer": "amorphous HfO₂", "inner_atoms": 30, "of_which_a_hole_counts_in_the_mean": 3, "shift_eV": "the zero", "O 1s binding energy from the Fermi level, eV": {"r²SCAN": 531.38, "LAK": 531.43, "PBEsol": 531.34}, "standard_deviation_of_their_initial_state_shifts_in_PBEsol_eV": 0.25, "part of the line that is screening by the other layers, in the continuum model, eV": -0.3}], "the_same_atoms_in_the_clean_stack": [{"atom": "Hf266", "place": "2.3 Å into the amorphous HfO₂ from the electrode's outer plane at interface 1", "bonds_angstrom": {"O144": 2.022, "O193": 2.03, "O184": 2.106, "O246": 2.114, "O270": 2.135, "N114": 2.195}, "bader_charge": 2.63, "Hf 4f binding energy from the Fermi level, less that of gaseous HfF₄ from the vacuum, eV": {"r²SCAN": -9.03, "LAK": -8.86, "PBEsol": -9.04}, "its_gain_of_electrons_with_the_hole_in_r²SCAN": 0.49}, {"atom": "Ti125", "place": "in the electrode's outer plane at interface 1", "bonds_angstrom": {"N91": 2.072, "N114": 2.084, "N113": 2.102, "N122": 2.148, "N121": 2.16, "O144": 2.195}, "bader_charge": 1.83, "Ti 2p shift, eV": {"r²SCAN": -0.01, "LAK": -0.01, "PBEsol": -0.01}, "parts_of_PBEsol's_shift_eV": {"initial_state": 0.01, "final_state": -0.02}, "Ti 2p₃/₂ binding energy from the Fermi level, eV": {"r²SCAN": 455.17, "LAK": 455.04, "PBEsol": 455.6}}, {"atom": "O144", "place": "2.1 Å into the amorphous HfO₂ from the electrode's outer plane at interface 1", "bonds_angstrom": {"Hf229": 1.967, "Hf266": 2.022, "Ti125": 2.195}, "bond_angles_degrees": [92, 95, 173], "bader_charge": -1.34, "O 1s shift, eV": {"r²SCAN": -0.24, "LAK": -0.25, "PBEsol": -0.21}, "parts_of_PBEsol's_shift_eV": {"initial_state": 0.02, "final_state": -0.23}, "O 1s binding energy from the Fermi level, eV": {"r²SCAN": 531.14, "LAK": 531.18, "PBEsol": 531.13}, "its_gain_of_electrons_with_the_hole_in_r²SCAN": 0.0}], "with_the_defect": [{"place": "1.7 Å into the amorphous HfO₂ from the electrode's outer plane at interface 1", "new_bonds_angstrom": {"Ti125–O290": 1.89, "Hf134–O159": 2.2, "O144–Hf224": 1.95, "O148–Hf266": 2.81, "O182–Hf189": 2.25, "O207–Hf219": 2.28, "O208–Hf222": 2.61, "O223–Hf224": 1.98, "Hf229–O290": 2.0, "Hf231–O250": 2.73, "O255–Hf281": 2.51, "Hf266–O290": 2.05}, "broken_bonds_angstrom": {"Ti125–O144": 4.02, "Hf134–O191": 3.17, "Hf140–O159": 2.9, "O148–Hf224": 3.3, "O182–Hf224": 3.47, "Hf192–O226": 3.09, "O201–Hf224": 3.34}, "atoms_with_a_hole": [{"atom": "O290", "which": "added", "place": "1.7 Å into the amorphous HfO₂ from the electrode's outer plane at interface 1", "bonds_angstrom": {"Ti125": 1.893, "Hf229": 1.996, "Hf266": 2.046}, "bond_angles_degrees": [109, 120, 122], "bader_charge": -1.27, "O 1s shift, eV": {"r²SCAN": -0.9, "LAK": -0.96, "PBEsol": -0.81}, "parts_of_PBEsol's_shift_eV": {"initial_state": -0.67, "final_state": -0.14}, "O 1s binding energy from the Fermi level, eV": {"r²SCAN": 530.47, "LAK": 530.47, "PBEsol": 530.53}, "its_gain_of_electrons_with_the_hole_in_r²SCAN": 0.0}, {"atom": "Hf266", "which": "bonded to the added O", "place": "2.8 Å into the amorphous HfO₂ from the electrode's outer plane at interface 1", "bonds_angstrom": {"O290": 2.046, "O193": 2.05, "O184": 2.121, "O270": 2.122, "O144": 2.191, "O246": 2.37, "O148": 2.815, "N114": 2.816}, "bader_charge": 2.72, "Hf 4f binding energy from the Fermi level, less that of gaseous HfF₄ from the vacuum, eV": {"r²SCAN": -7.99, "LAK": -7.82, "PBEsol": -8.07}, "its_gain_of_electrons_with_the_hole_in_r²SCAN": 0.39, "change_eV": {"r²SCAN": 1.04, "LAK": 1.04, "PBEsol": 0.97}, "parts_of_PBEsol's_change_eV": {"initial_state": 0.55, "final_state": 0.42}}, {"atom": "Ti125", "which": "bonded to the added O", "place": "in the electrode's outer plane at interface 1", "bonds_angstrom": {"O290": 1.893, "N91": 2.047, "N114": 2.091, "N113": 2.099, "N121": 2.138, "N122": 2.161}, "bader_charge": 1.95, "Ti 2p shift, eV": {"r²SCAN": 0.16, "LAK": 0.18, "PBEsol": 0.09}, "parts_of_PBEsol's_shift_eV": {"initial_state": -0.03, "final_state": 0.12}, "Ti 2p₃/₂ binding energy from the Fermi level, eV": {"r²SCAN": 455.34, "LAK": 455.23, "PBEsol": 455.7}, "change_eV": {"r²SCAN": 0.17, "LAK": 0.19, "PBEsol": 0.1}, "parts_of_PBEsol's_change_eV": {"initial_state": -0.04, "final_state": 0.14}}, {"atom": "O144", "which": "2.3 Å from the defect's centre", "place": "3.9 Å into the amorphous HfO₂ from the electrode's outer plane at interface 1", "bonds_angstrom": {"Hf224": 1.954, "Hf229": 2.173, "Hf266": 2.191}, "bond_angles_degrees": [104, 108, 148], "bader_charge": -1.31, "O 1s shift, eV": {"r²SCAN": -0.68, "LAK": -0.69, "PBEsol": -0.61}, "parts_of_PBEsol's_shift_eV": {"initial_state": -0.72, "final_state": 0.11}, "O 1s binding energy from the Fermi level, eV": {"r²SCAN": 530.7, "LAK": 530.74, "PBEsol": 530.73}, "its_gain_of_electrons_with_the_hole_in_r²SCAN": 0.0, "change_eV": {"r²SCAN": -0.44, "LAK": -0.44, "PBEsol": -0.4}, "parts_of_PBEsol's_change_eV": {"initial_state": -0.74, "final_state": 0.34}}], "near_atoms_angstrom": {"O290": [0.0, 0.0, 0.0], "Ti125": [0.29, -0.03, -1.87], "Hf229": [0.71, -1.69, 0.78], "Hf266": [0.06, 1.77, 1.03], "O144": [0.79, 0.01, 2.12], "N122": [-1.83, -0.48, -1.84], "N114": [-0.12, 2.02, -1.77], "N121": [0.71, -2.11, -1.68], "O184": [-1.94, 2.0, 0.37], "O186": [-1.23, -2.68, 0.37], "O193": [1.88, 2.32, 0.28], "N113": [2.36, 0.33, -1.84], "Ti126": [-2.18, 1.61, -1.68], "Ti129": [-1.36, -2.52, -1.77], "O289": [2.76, -1.89, 0.37], "O148": [-1.99, 0.85, 2.73], "Ti118": [1.89, 2.4, -1.82]}, "PBEsol's initial-state changes of the near atoms' lines, with no hole, eV": {"Ti125 2p": -0.04, "Hf229 4f": 0.19, "Hf266 4f": 0.55, "O144 1s": -0.74, "N122 1s": -0.16, "N114 1s": -0.4, "N121 1s": -0.22, "O184 1s": -0.11, "O186 1s": -0.27, "O193 1s": 0.06, "N113 1s": -0.01, "Ti126 2p": 0.14, "Ti129 2p": 0.1, "O289 1s": -0.07, "O148 1s": -0.66, "Ti118 2p": 0.12}}], "agreement_of_the_functionals_on_the_changes": {"margin": 0.1, "all methods": {"on_each_atom's_sign": {"agree": 2, "disagree": 0, "too_close_to_tell": 1}, "on_each_pair's_order": {"agree": 3, "disagree": 0}}, "LAK against r²SCAN": {"on_each_atom's_sign": {"agree": 3, "disagree": 0}, "on_each_pair's_order": {"agree": 3, "disagree": 0}, "mean_difference": 0.00667, "mean_absolute_difference_as_percent_of_the_mean_size": 1.2, "mean_absolute_difference_in_changes_between_atoms_as_percent_of_their_mean_size": 1.4}, "PBEsol against r²SCAN": {"on_each_atom's_sign": {"agree": 2, "disagree": 0, "too_close_to_tell": 1}, "on_each_pair's_order": {"agree": 3, "disagree": 0}, "mean_difference": -0.0333, "mean_absolute_difference_as_percent_of_the_mean_size": 10.9, "mean_absolute_difference_in_changes_between_atoms_as_percent_of_their_mean_size": 7.4}}, "median minutes for one hole on 32 CPUs, with each functional starting from the last one's orbitals": {"PBEsol": 15.1, "r²SCAN": 12.8, "LAK": 11.6}, "run_times": ["single points of the ground state in VASP, in PBEsol, then r²SCAN, then LAK, 2 runs (289 to 290 atoms): 1,468 to 2,601 s each on 32 vCPUs (AMD EPYC, Intel Xeon).", "single points with a core hole in VASP, in PBEsol, then r²SCAN, then LAK, 14 runs (289 to 290 atoms): 1,462 to 6,157 s each on 32 vCPUs (AMD EPYC, Intel Xeon)."]}